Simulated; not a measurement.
{"formula": "Mg2Se3O8", "space_group": "C2/c", "property": "band gap under pressure", "method": {"name": "r²SCAN, from cells of slightly less and more volume with the shape and atoms relaxed, at 0 K", "program": "dft", "known_error": "In our tests of r²SCAN on nine mostly stiff crystals without moments, the gap's dE/d ln V was on average 1.0 eV from the measured one and its dE/dP 7 meV per GPa, though a soft crystal's error per GPa can be many times that."}, "notes": ["The remaining notes are on the crystal's structure and ground state.", "The gap in r²SCAN is typically 20 to 30% too narrow, by our tests."], "caution": "Some of these results are doubtful; see the notes after them.", "values": {"gap_slope_with_pressure_meV_per_GPa": 16.4, "gap_slope_with_log_volume_eV": -0.69, "least_direct_gap_slope_with_log_volume_eV": -0.56, "hydrostatic_bulk_modulus_GPa": 42.0}, "structure": {"cell": {"a": 12.593, "b": 5.251, "c": 11.558, "beta": 100.65}, "sites": [["Mg", "8f", 0.2355, 0.1637, 0.3567], ["Se", "4e", 0, 0.8831, 0.25], ["Se", "8f", 0.1463, 0.1405, 0.0682], ["O", "8f", 0.0773, 0.0771, 0.344], ["O", "8f", 0.1129, 0.1378, 0.637], ["O", "8f", 0.2035, 0.3171, 0.1875], ["O", "8f", 0.2421, 0.4929, 0.4664]], "relaxed_in": "r²SCAN", "starting_structure": "a guess, made by putting other elements into another crystal's structure, and relaxing or resizing it with learned potentials"}, "ground_state": {"method": "r²SCAN", "program": "dft", "energy_above_hull_meV_per_atom": 21, "band_gap_eV": 4.45, "magnetic_order": "none"}, "notes_on_the_results": {"notes": ["With 2% less and more volume (steps of 0.02 in ln V), and the shape and atoms relaxed, the pressure changes by +0.88 and −0.80 GPa, which is a bulk modulus of 42.0 GPa. Each 1% of volume changes a by 0.37%, b by 0.32% and c by 0.30%, and the angles too.", "The r²SCAN gap changes by +12 meV when squeezed and by −15 meV when stretched, so dE/d ln V is −0.69 eV and dE/dP is 16.4 meV per GPa.", "The least direct gap changes by +9 meV when squeezed and by −13 meV when stretched, so its dE/d ln V is −0.56 eV and its dE/dP is 13.4 meV per GPa.", "A slope of under 1 eV in the volume is within the method's error, so even its sign is unsure.", "The remaining notes are on the crystal's structure and ground state.", "Learned potentials relaxed some other structures of this formula and put them higher, and DFT didn't calculate them, so one may still be lower."]}, "run_times": {"this_property": ["r²SCAN relaxation in a fixed cell, 7 runs (26 atoms, 98 k-points): from 18 s (2 steps) to 36 s (6 steps) on 16 vCPUs (AMD EPYC), summing to 3.4 min.", "r²SCAN single point with band energies, 3 runs (26 atoms): from 8 s (24 k-points, bands at 43 k-points) to 12 s (30 k-points, bands at 43 k-points) on 16 vCPUs (AMD EPYC), summing to 30 s.", "Together these used 62 vCPU-minutes."]}}